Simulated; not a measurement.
{"formula": "Li3Pd2Sb", "space_group": "I4_1/amd", "property": "band gap", "method": {"name": "HSE06, without phonons or spin–orbit coupling, but for the values that name the coupling", "program": "dft", "known_error": "In our tests HSE06 closed several narrow gaps, of up to 0.3 eV, and an optical one of 0.75 eV. A zero can also be false where the real crystal has a lower symmetry."}, "values": {"band_gap_eV": 0.0, "band_gap_with_spin_orbit_eV": 0.0}, "structure": {"origin_choice": 2, "cell": {"a": 4.42, "c": 18.824}, "sites": [["Li", "4a", 0, 0.75, 0.125], ["Li", "8e", 0, 0.25, 0.0402], ["Pd", "8e", 0, 0.25, 0.2055], ["Sb", "4b", 0, 0.25, 0.375]], "relaxed_in": "r²SCAN", "starting_structure": "a calculated one from the Alexandria database"}, "ground_state": {"method": "r²SCAN", "program": "dft", "energy_above_hull_meV_per_atom": 34, "band_gap_eV": 0.0, "band_gap_with_spin_orbit_eV": 0.0, "magnetic_order": "none"}, "notes_on_the_results": {"notes": ["When HSE06 is made self-consistent with spin–orbit coupling, there is still no gap."]}, "run_times": {"this_property": ["HSE06 single point with band energies (12 atoms, 72 k-points, bands at 8 k-points): 15 s on 16 vCPUs (AMD EPYC).", "r²SCAN+SOC single point with band energies (12 atoms, 144 k-points, with a search for the band edges over many further k-points): 18 s on 16 vCPUs (AMD EPYC).", "HSE06+SOC single point with band energies (12 atoms, 72 k-points, bands at 3 k-points): 82 s on 32 vCPUs (AMD EPYC).", "Together these used 53 vCPU-minutes."]}}